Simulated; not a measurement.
{"step": "CCCHCHCHCHCHO* + O* → CCCHCHCHCHCO* + OH*", "face": "Cu(111)", "about": "Part of a network of reactions for the thermal atomic layer deposition of Cu on itself. The slab was cut from the crystal at rev-vdW-DF2's lattice (a = 3.608 Å), and is 6.2 Å thick, with its lowest 50% of atoms held. In rev-vdW-DF2's tests of this slab with Cl, CO and an adatom, a finer k-mesh than the energies' moved an energy of adsorption by up to 0.02 eV (1.4%), a wider cell (where the site was the same) by 0.03 eV (2.2%), and more held layers by 0.04 eV (3.0%), where the percentages are of those energies' mean size.", "method": "Plane-wave PAW DFT in our DFT code. rev-vdW-DF2 made the structures and vibrations, from starts that learned potentials proposed, and r²SCAN+rVV10, optB88-vdW and RPBE are single points on those structures. optB88-vdW is close kin to rev-vdW-DF2, so their agreement shows little, and RPBE has no dispersion, so it binds large fragments too weakly. A star marks what is adsorbed. Each fragment is alone in its cell on a clean face, where a film that grows is crowded and rough. Energies are electronic, with no zero-point energy unless they say so. The slab is Cu64, with its lowest 32 atoms held, in a cell of 0.90 nm² by 22.5 Å, with a dipole correction. Its k-mesh is 2×2 shifted for structures and 4×4 shifted for energies, which are extrapolated from a Gaussian smearing of 0.2 eV. Each energy had a search for lower electronic states. rev-vdW-DF2's also tested for a magnet, and the other methods have spin only where it found one. Wavenumbers are with the slab held still, so by the reduced mass the stretch of a bond to one of its atoms is too low, by up to about half where that atom is much the lighter. Reactants and products are each at their lowest found, and apart, from runs that aren't among those timed here. Atoms count as bonded within 1.22 times the sum of their covalent radii plus 0.1 Å, and hollows of different stacking aren't told apart.", "search": "The learned potential PET-MAD began 18 scans and 40 guesses with the bonds half made, and refined the lowest, which it also tried at 24 other places. Another learned potential climbed from 32 copies of the lowest tops. DFT tried 3 of the lowest paths, and a lower one may exist. Moves between sites and conformers are taken to be faster than the step. One calculator jumped between all these structures, which is the likely cause of any warning on its trajectory's energy.", "known_errors": ["Against 15 barriers of small molecules on Ru, Rh, Ir and NiAl, derived from measurements (three are those of functionals that match molecular beams, one of them RPBE), the mean absolute error was 0.41 eV (46% of the mean size) in rev-vdW-DF2, 0.50 (55%) in r²SCAN+rVV10, 0.35 (39%) in optB88-vdW and 0.16 (18%) in RPBE. On average rev-vdW-DF2 put the 7 from the gas 0.56 eV (77%) too low, the 5 splittings on the surface 0.29 eV (31%) too low and the 3 recombinations 0.28 eV (22%) too high. In rev-vdW-DF2, 29 differences between them of over 0.2 eV (0.87 on average) were 58% off, and 86% had the right sign. So rev-vdW-DF2 missed our pass mark (0.2 eV and 25%, with differences under 50% off and 85% right in sign). RPBE met it. Trends between faces are barely tested. No measured case had a halogen, a precursor or a large ligand, or was on Mo or a silicide.", "A random 162 steps were searched again on PET-MAD alone, about three times as hard and from another seed. In rev-vdW-DF2 its top was over 0.1 eV lower (about 14% of a typical barrier) in 24, and that much higher in 11. Only 10 of the lower ones were converged saddles that lead to the products, and those were at most 0.5 eV lower.", "As a test of the program alone, VASP made r²SCAN+rVV10 single points on the same structures for 1099 steps of smaller fragments without spin. Its barriers differed from our DFT code's by a mean 0.004 eV (0.6% of their mean size), and by at most 0.03."], "outcome": "The top is a saddle that was converged on DFT's forces, with a negative curvature along its mode. DFT relaxations from its two sides gave the structures before and after it. Those could stop at 0.05 eV/Å, so either may be a shelf and no true minimum.", "top_above_the_reactants_eV": {"rev-vdW-DF2": 1.24, "r²SCAN+rVV10": 1.41, "optB88-vdW": 1.25, "RPBE": 1.23, "range": "0.18 eV, 14% of their mean size (0.17 eV without RPBE)"}, "reaction_energy_eV": {"rev-vdW-DF2": 0.03, "r²SCAN+rVV10": 0.34, "optB88-vdW": -0.08, "RPBE": -0.58, "range": "0.92 eV, 357% of their mean size (0.42 eV without RPBE)", "signs": "differ"}, "rates": {"about": "By transition-state theory, at kT/h over the highest in free energy of the top and the two sides, with no tunnelling, diffusion or count of equivalent paths. Where two fragments meet, a constant is per site, and is to be multiplied by both coverages. The adsorbate's atoms vibrate harmonically on a rigid slab, with imaginary modes and those under 50 cm⁻¹ raised to that, which understates the entropy of what is loosely bound.", "°C": [200, 300, 400], "forward": {"rev-vdW-DF2_zero_point_change_to_the_top_eV": -0.17, "rev-vdW-DF2_prefactor_over_the_top_at_300_°C_per_s": "1.8e+13", "log10_rate_constant_per_s": {"rev-vdW-DF2": [1.8, 3.9, 5.3], "r²SCAN+rVV10": [0.0, 2.4, 4.0], "optB88-vdW": [1.6, 3.7, 5.2], "RPBE": [1.9, 3.9, 5.4], "range": [1.9, 1.5, 1.4], "range_without_RPBE": [1.8, 1.5, 1.3]}}, "backward": {"rev-vdW-DF2_zero_point_change_to_the_top_eV": -0.13, "rev-vdW-DF2_prefactor_over_the_top_at_300_°C_per_s": "1.6e+12", "log10_rate_constant_per_s": {"rev-vdW-DF2": [0.8, 2.8, 4.2], "r²SCAN+rVV10": [2.3, 4.0, 5.2], "optB88-vdW": [-0.5, 1.7, 3.3], "RPBE": [-5.6, -2.5, -0.3], "range": [7.9, 6.5, 5.5], "range_without_RPBE": [2.8, 2.3, 1.9]}}}, "in_rev-vdW-DF2": {"apart": {"CCCHCHCHCHCHO*": "C to 3 Cu; C to 2 Cu; C to 1 Cu (×4); O to 2 Cu", "O*": "O to 3 Cu", "CCCHCHCHCHCO*": "C to 3 Cu; C to 1 Cu; O to 1 Cu", "OH*": "O to 3 Cu"}, "along_the_path": {"before": {"eV_against_the_top_on_the_structures_mesh": -1.22, "parting_C11–H12_Å": 1.1, "forming_H12–O14_Å": 2.61, "bonded": "C to 3 Cu; C to 2 Cu; C to 1 Cu (×3); O to 2 Cu; O to 3 Cu"}, "top": {"eV_against_the_top_on_the_structures_mesh": 0.0, "parting_C11–H12_Å": 1.46, "forming_H12–O14_Å": 1.2, "bonded": "C to 3 Cu; C to 1 Cu (×4); O to 1 Cu; O to 2 Cu"}, "after": {"eV_against_the_top_on_the_structures_mesh": -0.67, "parting_C11–H12_Å": 3.96, "forming_H12–O14_Å": 0.97, "bonded": "C to 3 Cu; C to 1 Cu (×2); O to 1 Cu; O to 3 Cu"}}, "at_the_top": {"bonds_to_the_slab_Å": {"C1–Cu(s)": [1.91, 2.1, 2.13], "C2–Cu(s)": [2.24], "C7–Cu(s)": [2.29], "C9–Cu(s)": [2.32], "C11–Cu(s)": [2.07], "O13–Cu(s)": [2.13], "O14–Cu(s)": [1.91, 1.92]}, "own_bonds_Å": {"C1–C2": 1.28, "C2–C3": 1.41, "C3–C5": 1.4, "C5–C7": 1.42, "C7–C9": 1.41, "C9–C11": 1.44, "C11–O13": 1.31, "H12–O14": 1.2}, "bader_charge_e": -1.91, "bader_charges_e": {"C1": -0.31, "C2": -0.39, "C3": -0.01, "C5": -0.03, "C7": -0.1, "C9": -0.1, "C11": 0.42, "O13": -1.08, "O14": -1.02}, "work_function_eV": {"clean": 5.02, "with_it": 4.78}, "d_band_centre_of_the_bonded_atoms_when_clean_eV": -2.44, "largest_move_of_a_slab_atom_Å": 0.15, "wavenumbers_cm-1": "1361i 68 89 118 151 181 212 225 264 275 300 322 333 349 377 396 429 454 474 666 731 733 797 847 895 955 993 1105 1167 1179 1196 1206 1232 1324 1357 1402 1456 1830 3026 3037 3054 3067", "structure_Å": "C1 0.00 0.00 1.39; C2 0.18 1.15 1.90; C3 0.14 2.46 2.43; H4 1.07 2.93 2.75; C5 -1.09 3.13 2.56; H6 -1.06 4.18 2.86; C7 -2.35 2.52 2.31; H8 -2.39 1.43 2.28; C9 -3.57 3.22 2.22; H10 -3.60 4.29 2.44; C11 -4.83 2.61 1.87; H12 -6.03 3.44 1.79; O13 -4.94 1.31 1.75; O14 -6.99 4.08 1.46; Cu(s) -0.04 -1.41 0.11; Cu(s) -1.36 0.81 -0.03; Cu(s) 1.32 0.86 0.00; Cu(s) -2.61 3.08 0.11; Cu(s) -5.11 3.14 -0.12; Cu(s) -3.88 0.76 -0.01; Cu(s) -7.71 3.04 0.02; Cu(s) -6.42 5.31 0.09"}}, "run_times": ["a search for a fragment's poses with the learned potential PET-MAD (77 atoms): 962 s on 16 vCPUs (Intel Xeon).", "a search for a step's saddles with the learned potential PET-MAD (78 atoms): 1,131 s on 16 vCPUs (Intel Xeon).", "rev-vdW-DF2 search for a saddle and its ends in our DFT code, with the learned potential PET-MAD choosing the steps (78 atoms): 1,168 s on 16 vCPUs (AMD EPYC).", "rev-vdW-DF2 relaxation of a slab in our DFT code (64 atoms): 33 s on 16 vCPUs (AMD EPYC).", "rev-vdW-DF2 single point on a slab in our DFT code, with a search for lower electronic states, 3 runs (64 to 78 atoms): 61 to 456 s each on 16 vCPUs (AMD EPYC, Intel Xeon).", "r²SCAN+rVV10 single point on a slab in our DFT code, with a search for lower electronic states, 2 runs (64 to 78 atoms): 156 to 384 s each on 16 vCPUs (AMD EPYC, Intel Xeon).", "optB88-vdW single point on a slab in our DFT code, with a search for lower electronic states, 2 runs (64 to 78 atoms): 51 to 78 s each on 16 vCPUs (AMD EPYC).", "RPBE single point on a slab in our DFT code, with a search for lower electronic states, 2 runs (64 to 78 atoms): 42 to 179 s each on 16 vCPUs (AMD EPYC, Intel Xeon).", "searches for saddles and their ends with a learned potential, and not DFT (78 atoms): 20 s on one shared H100.", "rev-vdW-DF2 force constants of an adsorbate by finite differences in our DFT code, 3 runs (78 atoms): 453 to 765 s each on 16 vCPUs (AMD EPYC)."]}